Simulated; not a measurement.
{"formula": "Pb2VO2(SeO3)2Cl", "space_group": "P2_1", "property": "relaxed structure and ground state", "method": {"name": "SCAN", "program": "VASP 6.6.1", "in_general": "The crystal is relaxed with density functional theory in VASP, a plane-wave PAW code, using SCAN, a meta-GGA functional, with spin. DFT starts from a learned potential's guess (PET-MAD or PET-OMat) where that lies near the starting structure, and from the starting structure too where the guess goes far. A few collinear magnetic orders are tried wherever a moment survives, and the relaxation keeps the starting symmetry unless such an order lowers it. All this is at 0 K, for perfectly ordered crystals, without zero-point energy, spin–orbit coupling, a Hubbard U or long-range dispersion forces. VASP gives the energies, forces and stresses, and our own optimiser moves the atoms and the cell, with the stress corrected for the finite cutoff.", "caveats": ["Spin–orbit coupling, which is left out, may narrow this gap. In our tests on 186 insulators with lead, pooled over methods from PBE and r²SCAN to hybrids and G₀W₀, it took 0.3 eV off the gap in the median, and up to 1.4."]}, "structure": {"cell": {"a": 8.375, "b": 5.284, "c": 10.722, "beta": 111.99}, "sites": [["Pb", "2a", 0.1769, 0, 0.1861], ["Pb", "2a", 0.2975, 0.4606, 0.5044], ["V", "2a", 0.3518, 0.4763, 0.9405], ["Se", "2a", 0.1269, 0.9667, 0.8051], ["Se", "2a", 0.4908, 0.4553, 0.2735], ["Cl", "2a", 0.1205, 0.9443, 0.4441], ["O", "2a", 0.0867, 0.4175, 0.2556], ["O", "2a", 0.1347, 0.2395, 0.8933], ["O", "2a", 0.1849, 0.7413, 0.9359], ["O", "2a", 0.3267, 0.3851, 0.1264], ["O", "2a", 0.3341, 0.5181, 0.7861], ["O", "2a", 0.4198, 0.7139, 0.333], ["O", "2a", 0.4412, 0.2309, 0.3709], ["O", "2a", 0.4726, 0.1574, 0.9672]], "relaxed_in": "SCAN", "starting_structure": "a measured one from the Crystallography Open Database", "before_relaxation": {"space_group": "P2_1", "cell": {"a": 8.333, "b": 5.317, "c": 10.71, "beta": 111.7}, "sites": [["Pb", "2a", 0.1767, 0, 0.1829], ["Pb", "2a", 0.2927, 0.458, 0.5025], ["V", "2a", 0.3467, 0.4774, 0.9432], ["Se", "2a", 0.125, 0.9668, 0.808], ["Se", "2a", 0.4919, 0.4532, 0.2748], ["Cl", "2a", 0.1195, 0.9442, 0.4466], ["O", "2a", 0.0885, 0.4186, 0.2591], ["O", "2a", 0.1312, 0.2324, 0.8981], ["O", "2a", 0.174, 0.7419, 0.9349], ["O", "2a", 0.3269, 0.3834, 0.1282], ["O", "2a", 0.3293, 0.5123, 0.7878], ["O", "2a", 0.424, 0.7131, 0.3324], ["O", "2a", 0.4433, 0.233, 0.3738], ["O", "2a", 0.4784, 0.1561, 0.9692]]}}, "values": {"volume_Å3_per_atom": 15.71, "density_g_per_cm3": 5.94, "formation_energy_eV_per_atom": -1.467, "band_gap_eV": 1.64, "least_direct_gap_eV": 1.72, "magnetic_order": "none"}, "measured": ["Measured at an unlisted temperature: a = 8.333 Å, b = 5.317 Å, c = 10.710 Å and β = 111.70° (Cao et al., Inorganic Chemistry, 2014; COD 4340646). The relaxed volume is 0.2% smaller. In the measured cell, the relaxed fractional coordinates put every atom within 0.09 Å of its measured place."], "notes_on_the_results": {"notes": ["Relaxed Pb₂VO₂(SeO₃)₂Cl: space group P2_1, 28 atoms in the primitive cell, 15.71 Å³ per atom, 5.94 g/cm³", "Neighbours: Pb1 has 7 O at 2.53 to 3.09 Å and 1 Cl at 2.99 Å [2 more O at 3.28 to 3.32 Å]. Pb2 has 6 O at 2.50 to 2.94 Å and 2 Cl at 2.90 and 3.06 Å. V has 6 O (2 at 1.62 to 1.72 and 4 at 1.93 to 2.14 Å, the nearest two 104° apart) [VO₆ octahedron, uneven bonds, angles 73 to 104°]. Se1 and Se2 have 3 O at 1.68 to 1.76 Å [SeO₃ trigonal pyramid]. Cl has 3 Pb (1 at 2.90, 1 at 2.99 and 1 at 3.06 Å). O1 has 1 Se at 1.68 Å and 2 Pb at 2.53 and 2.60 Å. O2 and O4 have 1 Se at 1.70 to 1.71 Å, 1 V at 2.11 to 2.14 Å (Se–O–V 119°) and 1 Pb at 2.59 to 2.79 Å. O3 has 1 Se at 1.76 Å, 1 V at 1.97 Å (Se–O–V 119°) and 2 Pb at 3.03 and 3.09 Å. O5 has 1 V at 1.62 Å and 1 Pb at 2.94 Å (V–O–Pb 166°). O6 and O7 have 1 Se at 1.71 to 1.73 Å and 3 Pb at 2.50 to 2.76 Å. O8 has 2 V at 1.72 and 1.93 Å (149° apart). The shortest Pb–Se distance is 3.42 Å and V–V 3.52 Å.", "DFT ends in this structure both from the starting structure and from a learned potential's guess.", "Formation energy: −1.467 eV per atom, from fcc Pb (space group Fm-3m), bcc V (space group Im-3m, ferromagnetic in SCAN, unlike the real metal), trigonal Se (space group P3_121), Cl₂ molecules and O₂ molecules.", "Magnetism: no moments survive from a start with parallel spins.", "Band gap (SCAN): 1.64 eV, indirect, from a point near k = (0, 0.36, 0.5) to Γ. The least direct gap is 1.72 eV, at the zone-boundary point k = (0, 0, 0.5). Spin–orbit coupling, which is left out, may narrow this gap. In our tests on 186 insulators with lead, pooled over methods from PBE and r²SCAN to hybrids and G₀W₀, it took 0.3 eV off the gap in the median, and up to 1.4. Here k is in the reciprocal axes of the conventional cell."]}, "run_times": {"this_calculation": ["The learned potential PET-OMat, first guess at the structure, which DFT may not use (28 atoms): 10 s on 4 vCPUs (Intel Xeon).", "VASP, SCAN single point, 3 runs (28 atoms): from 10 min (12 k-points, spin-polarised, light settings) to 20 min (50 k-points) on 16 vCPUs, summing to 41 min.", "The learned potential PET-OMat, finite-difference Hessian to precondition DFT's relaxation, 2 runs (28 atoms): 14 to 16 s each on 4 vCPUs (AMD EPYC).", "VASP, SCAN relaxation, 2 runs (28 atoms): 24 min (9 k-points, 9 steps) and 38 min (12 k-points, 8 steps) on 16 vCPUs (AMD EPYC).", "VASP, SCAN single point with band energies (28 atoms, 24 k-points, bands at 78 k-points): 26 min on 16 vCPUs (AMD EPYC).", "Together these used 34 vCPU-hours."]}}